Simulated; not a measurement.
{"formula": "In2Ga4O9", "space_group": "P-3c1", "property": "spin–orbit splittings at the band edges", "method": {"name": "r²SCAN with spin–orbit coupling", "program": "dft", "known_error": "In our tests on 11 semiconductors with no atom heavier than tellurium, r²SCAN's split-off energies were typically 5% under the measured ones (in Carrier and Wei, arXiv:cond-mat/0403409), while its gaps are usually too narrow, and its spin splittings have had only one test against measurement (Sakano et al., arXiv:1205.3005)."}, "notes": ["The bands, and so the gap, were made self-consistent with spin–orbit coupling, with no atom moved.", "The crystal has an inversion, which with time reversal keeps every level twofold, so no band's spins are split.", "Coordinates of k are in the reciprocal axes of the conventional cell.", "The remaining notes are on the crystal's structure and ground state.", "The gap in r²SCAN is typically 20 to 30% too narrow, by our tests."], "values": {"r²SCAN_gap_without_the_coupling_eV": 2.7, "r²SCAN_gap_with_the_coupling_eV": 2.7, "valence_top_at": "near k = (0.17, 0.17, 0)", "conduction_bottom_at": "Γ", "valence_spin_splitting_meV": 0, "valence_spin_splitting_coefficient_α_eV_Å": 0, "conduction_spin_splitting_meV": 0, "conduction_spin_splitting_coefficient_α_eV_Å": 0}, "structure": {"cell": {"a": 5.158, "c": 13.838}, "sites": [["In", "4c", 0, 0, 0.1397], ["Ga", "4d", "1/3", "2/3", 0.019], ["Ga", "4d", "1/3", "2/3", 0.3108], ["O", "6f", 0.6785, 0, 0.25], ["O", "12g", 0.0295, 0.3876, 0.419]], "relaxed_in": "r²SCAN", "starting_structure": "a calculated one from the Alexandria database"}, "ground_state": {"method": "r²SCAN", "program": "dft", "energy_above_hull_meV_per_atom": 51, "magnetic_order": "none"}, "notes_on_the_results": {"notes": ["Without the coupling, neither edge is a threefold level that lies clear of the other bands, so no split-off energy is given."]}, "run_times": {"this_property": ["r²SCAN+SOC single point with band energies (30 atoms, 36 k-points, with a search for the band edges over many further k-points): 25 s on 16 vCPUs (AMD EPYC)."]}}